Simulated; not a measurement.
{"material": "amorphous Sn₃₉Zn₃₅Mg₂₆ oxide", "family": "amorphous oxide semiconductors", "design": {"base": "Zn", "second": "Mg", "second_percent": 26, "third": "Sn", "third_percent": 39, "fourth": null, "fourth_percent": 0}, "nominal_atomic_percent": {"Mg": 10.88, "O": 58.16, "Sn": 16.32, "Zn": 14.64}, "method": "One cell of this glass, which learned potentials quenched from the melt and DFT then relaxed. One cell's values scatter about the glass's. Springs kept the hot anions from pairing. So fast a quench leaves more disorder than a real glass has, and the composition may really crystallise or unmix. VASP then calculated the cells in r²SCAN+rVV10 at one k-point, without spin. A cell counts as relaxed if no force is over 0.15 eV/Å. A learned potential proposes how the ions follow a strain or a field, and directions in which it slides are pinned. That can leave one cell's modulus a fifth too high. The moduli are Voigt's averages, an upper bound. Neighbours are counted within 1.32 times the cation's usual distance to its three nearest anions, and their means are over the cations. The mean bond length averages each kind of bond's median. The formation energy is from the elements' crystals and molecules, whose runs had their own cutoff and k-meshes, with no correction. The electrons' responses are plain r²SCAN's. ε∞ is from our DFT code, by perturbation theory on a 3×3×3 mesh, with the cells as VASP had relaxed them. The ions' part of κ is VASP's, with Born charges from a finite field at one k-point. The spectrum is VASP's, of independent electrons on a 3×3×3 mesh, with the empty bands raised by HSE06's shift. Tauc's line is fitted where α is 30,000 to 200,000 per cm, and no gap is given where it ends well below the cells' lowest transitions. The index is at 633 nm, from our DFT code's ε∞, with that spectrum's dispersion.", "check_against_measurements": {"summary": "Against measurements on dense films and bulk glasses of oxides and oxynitrides, this method's mean error, and its root-mean-square error in a change, were: density 1% low and 5% (45 cases); Young's modulus 18% low and 21% (29 cases); index 1% high and 3% (34 cases); dielectric constant κ 3% low and 37% (76 cases); Tauc gap 13% low and 23% (31 cases, and 1 with no value). Over amorphous materials of all sorts, they were 1% high and 2% for 50 bond lengths, and 1% high and 13% for 53 coordination numbers. No formation energy or thermal conductivity was compared. Those cases had ε∞ from VASP's finite field at one k-point, so the index and κ with our DFT code's ε∞ haven't been compared with measurements.", "properties": {"density": {"bar": "met", "least_change_taken_as_resolved": "12%"}, "Young's modulus": {"bar": "missed, with an error in a change of 21% (23% among films), against a bar of 11% and 64% for predicting no change", "least_change_taken_as_resolved": "26%"}, "refractive index": {"bar": "missed, with an error in a change of 4.1% among films, against a bar of 3.5% and 19% for predicting no change", "least_change_taken_as_resolved": "7%"}, "dielectric constant κ": {"bar": "missed, with an error in a change of 37% (45% among films), against a bar of 15% and 90% for predicting no change", "least_change_taken_as_resolved": "57%"}, "mean bond length": {"bar": "missed, with an error in a change of 2.7% among films, against a bar of 2% and 22% for predicting no change", "least_change_taken_as_resolved": "4%"}, "mean coordination number": {"bar": "missed, with an error in a change of 13% (15% among films), against a bar of 10% and 69% for predicting no change", "least_change_taken_as_resolved": "17%"}}}, "atoms_in_the_cell": {"Mg": 11, "O": 60, "Sn": 17, "Zn": 15}, "density_g_per_cm3": 5.73, "youngs_modulus_gpa": 126.386, "mean_coordination": 5.116, "mean_bond_length_angstrom": 2.044, "formation_energy_ev_per_atom": -1.951, "static_dielectric_constant": 13.477, "refractive_index": 2.067, "bulk_modulus_gpa": 118.93, "shear_modulus_gpa": 47.769, "electronic_dielectric_constant": 4.066, "hse06_gap_between_levels_at_gamma_ev": 2.352, "failures": [], "structure_from_the_learned_potential": {"cubic_cell_side_angstrom": 10.72, "positions_angstrom": {"Mg": [[6.346, 6.489, 3.731], [3.496, 6.678, 3.764], [1.169, 2.34, 5.604], [9.102, 8.414, 6.005], [6.874, 10.604, 6.93], [9.463, 7.494, 3.3], [2.107, 0.632, 9.848], [3.272, 3.359, 10.422], [1.096, 7.192, 5.649], [5.921, 1.893, 9.003], [5.472, 5.998, 0.819]], "O": [[1.484, 7.169, 7.869], [10.254, 1.759, 6.786], [3.629, 6.953, 0.407], [10.68, 5.212, 0.886], [2.489, 8.766, 5.927], [2.847, 0.099, 1.139], [3.889, 0.903, 5.558], [10.63, 3.723, 4.99], [8.327, 9.663, 10.315], [0.007, 10.657, 1.518], [6.754, 1.785, 5.792], [10.273, 4.264, 8.87], [2.308, 2.994, 7.028], [5.173, 9.71, 0.493], [5.53, 9.358, 5.503], [5.03, 4.366, 10.549], [5.142, 0.035, 3.266], [9.755, 5.583, 3.411], [8.899, 2.191, 0.594], [1.381, 2.455, 10.194], [7.415, 5.06, 1.369], [8.139, 0.917, 8.22], [2.117, 0.383, 7.796], [9.854, 6.483, 6.485], [6.365, 1.465, 0.16], [8.317, 3.644, 6.429], [2.231, 2.908, 3.822], [7.247, 4.925, 4.534], [10.593, 9.487, 6.849], [0.342, 10.084, 9.446], [6.72, 7.279, 10.492], [0.237, 2.682, 2.165], [1.214, 7.973, 0.903], [1.979, 0.09, 3.902], [3.41, 2.403, 1.547], [4.932, 6.746, 5.072], [6.192, 8.121, 2.585], [9.002, 7.96, 1.503], [7.842, 7.734, 4.526], [5.321, 0.232, 8.009], [2.365, 5.077, 9.567], [9.666, 7.275, 9.735], [7.418, 8.481, 7.342], [4.601, 7.762, 8.189], [10.274, 0.928, 4.169], [8.291, 2.391, 3.539], [7.296, 3.431, 9.173], [1.833, 5.887, 4.384], [2.853, 9.298, 9.663], [8.165, 10.357, 5.371], [5.666, 2.623, 2.587], [5.143, 3.121, 7.601], [7.796, 10.386, 2.337], [3.863, 1.734, 9.505], [3.353, 8.498, 3.027], [2.357, 4.807, 1.967], [10.6, 8.267, 4.533], [4.708, 3.582, 4.879], [4.853, 5.563, 2.692], [6.344, 5.609, 7.257]], "Sn": [[1.738, 1.349, 2.384], [6.249, 3.886, 6.1], [1.637, 9.192, 7.851], [7.084, 8.845, 0.98], [9.176, 5.068, 5.286], [9.338, 1.187, 2.319], [0.807, 4.486, 3.329], [1.746, 6.03, 0.507], [10.265, 9.01, 0.226], [3.982, 3.792, 3.012], [5.777, 7.502, 6.627], [3.616, 9.83, 4.621], [3.7, 1.601, 7.435], [3.193, 8.82, 1.009], [8.788, 1.69, 5.399], [6.9, 9.504, 3.976], [4.922, 0.952, 1.388]], "Zn": [[1.251, 3.465, 8.476], [7.279, 3.843, 2.864], [8.926, 6.081, 0.653], [5.348, 1.661, 4.468], [10.505, 6.13, 8.354], [3.218, 6.596, 8.719], [4.689, 9.548, 9.096], [7.003, 3.429, 0.341], [7.925, 7.854, 9.058], [9.969, 0.229, 7.971], [0.393, 10.02, 4.794], [10.526, 3.326, 0.169], [5.806, 4.717, 8.872], [8.154, 0.869, 10.138], [8.912, 3.043, 8.209]]}}, "structure_relaxed_by_dft": {"cubic_cell_side_angstrom": 10.699, "positions_angstrom": {"Mg": [[6.322, 6.48, 3.722], [3.481, 6.664, 3.77], [1.175, 2.342, 5.604], [9.085, 8.398, 5.996], [6.866, 10.581, 6.908], [9.442, 7.466, 3.296], [2.102, 0.623, 9.828], [3.267, 3.347, 10.407], [1.096, 7.159, 5.657], [5.905, 1.9, 8.987], [5.464, 5.983, 0.809]], "O": [[1.491, 7.141, 7.861], [10.244, 1.766, 6.786], [3.623, 6.93, 0.381], [10.647, 5.211, 0.885], [2.489, 8.738, 5.91], [2.844, 0.097, 1.13], [3.872, 0.9, 5.537], [10.599, 3.708, 4.991], [8.316, 9.648, 10.288], [0.003, 10.648, 1.505], [6.737, 1.779, 5.774], [10.251, 4.245, 8.857], [2.315, 3.002, 7.015], [5.167, 9.686, 0.481], [5.517, 9.34, 5.486], [5.019, 4.351, 10.528], [5.119, 0.027, 3.246], [9.727, 5.56, 3.402], [8.868, 2.2, 0.592], [1.373, 2.441, 10.188], [7.389, 5.062, 1.368], [8.126, 0.916, 8.192], [2.112, 0.382, 7.773], [9.834, 6.471, 6.483], [6.354, 1.461, 0.154], [8.295, 3.637, 6.422], [2.219, 2.89, 3.819], [7.221, 4.926, 4.532], [10.575, 9.46, 6.836], [0.349, 10.062, 9.43], [6.714, 7.264, 10.472], [0.226, 2.682, 2.157], [1.217, 7.961, 0.899], [1.977, 0.069, 3.869], [3.399, 2.401, 1.543], [4.916, 6.725, 5.066], [6.183, 8.104, 2.58], [8.982, 7.959, 1.511], [7.821, 7.71, 4.526], [5.318, 0.239, 7.986], [2.361, 5.048, 9.547], [9.648, 7.268, 9.718], [7.407, 8.479, 7.317], [4.604, 7.76, 8.177], [10.261, 0.925, 4.16], [8.28, 2.401, 3.539], [7.285, 3.421, 9.152], [1.826, 5.858, 4.383], [2.853, 9.279, 9.641], [8.156, 10.335, 5.352], [5.655, 2.62, 2.583], [5.13, 3.119, 7.592], [7.77, 10.388, 2.33], [3.856, 1.718, 9.497], [3.35, 8.466, 3.013], [2.341, 4.799, 1.968], [10.58, 8.232, 4.532], [4.687, 3.579, 4.874], [4.835, 5.561, 2.681], [6.338, 5.607, 7.243]], "Sn": [[1.724, 1.343, 2.368], [6.231, 3.881, 6.09], [1.641, 9.165, 7.832], [7.069, 8.839, 0.975], [9.151, 5.06, 5.282], [9.311, 1.193, 2.316], [0.793, 4.462, 3.322], [1.736, 6.011, 0.501], [10.249, 8.992, 0.23], [3.966, 3.79, 3.008], [5.77, 7.49, 6.612], [3.61, 9.808, 4.603], [3.697, 1.595, 7.414], [3.191, 8.798, 1.001], [8.778, 1.69, 5.395], [6.889, 9.486, 3.967], [4.905, 0.954, 1.375]], "Zn": [[1.259, 3.463, 8.466], [7.261, 3.85, 2.865], [8.892, 6.081, 0.636], [5.335, 1.657, 4.447], [10.479, 6.114, 8.345], [3.231, 6.595, 8.741], [4.705, 9.536, 9.089], [7.017, 3.417, 0.345], [7.908, 7.863, 9.032], [9.964, 0.227, 7.965], [0.399, 9.989, 4.775], [10.492, 3.331, 0.161], [5.804, 4.716, 8.856], [8.131, 0.868, 10.11], [8.902, 3.014, 8.192]]}}, "run_times": ["r²SCAN response to a field in our DFT code, 4 runs (98 to 103 atoms): 26 to 42 s each on one H100."]}